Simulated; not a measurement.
{"material": "amorphous Ge₂₅In₁₃Se₆₂", "family": "selector and phase-change alloys", "design": {"base": "Se", "second": "Ge", "second_percent": 25, "third": "In", "third_percent": 13, "fourth": null, "fourth_percent": 0}, "nominal_atomic_percent": {"Ge": 25.0, "In": 13.0, "Se": 62.0}, "method": "One cell of this glass, which learned potentials quenched from the melt and DFT then relaxed. One cell's values scatter about the glass's. The melts were cooled under a load, which was chosen to bring six trial glasses near their measured densities. So fast a quench leaves more disorder than a real glass has, and the composition may really crystallise or unmix. VASP then calculated the cells in r²SCAN+rVV10 at one k-point, without spin. A cell counts as relaxed if no force is over 0.15 eV/Å. A learned potential proposes how the ions follow a strain or a field, and directions in which it slides are pinned. That can leave one cell's modulus a fifth too high. The moduli are Voigt's averages, an upper bound. Neighbours are counted within 0.4 Å of the sum of their covalent radii but not across four-membered rings, and their means are over the atoms. The mean bond length averages each kind of bond's median. The formation energy is from the elements' crystals and molecules, whose runs had their own cutoff and k-meshes, with no correction. The electrons' responses are plain r²SCAN's. The spectrum is of independent electrons on a finer mesh, with the empty bands raised by HSE06's shift. Tauc's line is fitted where α is 100,000 to 400,000 per cm. The index is at 1550 nm, from that spectrum alone. The index leaves out the defects' absorption, below the Tauc gap or under 0.25 eV in r²SCAN. A nearly gapless cell's index can be a fifth from the others'.", "check_against_measurements": {"summary": "Against measurements on chalcogenide films and glasses, this method's mean error, and its root-mean-square error in a change, were: density 3% low and 4% (32 cases, and 1 with no value); Young's modulus 14% low and 20% (32 cases); index 7% high and 11% (18 cases); dielectric constant κ 4% high and 24% (8 cases, and 2 with no value); Tauc gap 22% low and 29% (27 cases). Over amorphous materials of all sorts, they were 1% high and 2% for 50 bond lengths, and 1% high and 13% for 53 coordination numbers. Between like materials the Tauc gap did no better than predicting no change. There were too few cases to judge dielectric constant κ. No formation energy or thermal conductivity was compared.", "properties": {"density": {"bar": "met", "least_change_taken_as_resolved": "10%"}, "Young's modulus": {"bar": "missed, with an error in a change of 20%, against a bar of 13% and 44% for predicting no change", "least_change_taken_as_resolved": "22%"}, "refractive index": {"bar": "missed, with an error in a change of 11%, against a bar of 3.5% and 22% for predicting no change", "least_change_taken_as_resolved": "13%"}, "mean bond length": {"bar": "missed, with an error in a change of 2.7% among films, against a bar of 2% and 22% for predicting no change", "least_change_taken_as_resolved": "4%"}, "mean coordination number": {"bar": "missed, with an error in a change of 13% (15% among films), against a bar of 10% and 69% for predicting no change", "least_change_taken_as_resolved": "17%"}}, "failed": {"Tauc gap, between like materials": "an error in a change of 29%, against a bar of 9% and 24% for predicting no change"}}, "atoms_in_the_cell": {"Ge": 25, "In": 14, "Se": 63}, "density_g_per_cm3": 4.769, "youngs_modulus_gpa": 21.494, "mean_coordination": 3.039, "mean_bond_length_angstrom": 2.516, "formation_energy_ev_per_atom": -0.32, "bulk_modulus_gpa": 18.386, "shear_modulus_gpa": 8.234, "failures": [], "structure_from_the_learned_potential": {"cubic_cell_side_angstrom": 14.192, "positions_angstrom": {"Ge": [[10.112, 4.363, 6.804], [0.988, 6.989, 3.729], [14.126, 12.88, 1.521], [0.822, 10.439, 9.729], [13.246, 5.233, 5.416], [4.068, 11.67, 10.237], [6.216, 10.779, 13.881], [0.948, 14.144, 7.585], [6.327, 9.578, 9.577], [13.227, 2.919, 8.04], [0.989, 7.876, 7.146], [3.873, 14.094, 4.315], [11.93, 6.083, 13.295], [7.032, 3.376, 11.209], [9.799, 1.474, 12.475], [3.565, 12.15, 0.951], [3.598, 5.659, 5.838], [7.349, 7.012, 1.061], [9.783, 10.346, 8.744], [9.471, 12.431, 5.546], [8.247, 6.868, 11.649], [1.211, 6.737, 10.833], [12.645, 1.79, 11.542], [6.846, 2.84, 7.442], [4.77, 4.255, 13.842]], "In": [[7.189, 6.109, 4.582], [8.984, 9.671, 3.554], [12.18, 1.011, 5.454], [5.042, 5.667, 9.075], [4.708, 2.783, 2.799], [12.23, 2.465, 0.888], [11.495, 8.794, 11.396], [4.71, 0.537, 8.173], [6.627, 12.741, 2.812], [12.884, 9.812, 1.306], [1.41, 5.816, 14.09], [10.693, 13.208, 2.33], [10.69, 6.292, 3.057], [12.599, 11.589, 7.717]], "Se": [[7.374, 11.417, 5.163], [0.396, 11.017, 2.868], [13.523, 12.195, 10.052], [3.989, 11.874, 3.34], [6.12, 2.638, 0.641], [12.994, 7.498, 4.685], [2.419, 10.509, 11.474], [14.032, 1.711, 13.418], [3.253, 13.356, 6.476], [1.776, 13.516, 0.182], [5.631, 6.88, 6.782], [3.52, 13.95, 10.303], [1.337, 10.351, 7.422], [6.303, 11.416, 11.178], [7.269, 0.597, 7.906], [13.989, 5.117, 12.02], [9.828, 1.471, 0.691], [12.214, 12.225, 0.253], [9.906, 10.793, 11.049], [11.101, 11.19, 4.38], [6.687, 8.522, 2.772], [8.098, 4.764, 12.774], [11.194, 14.096, 11.384], [9.946, 12.656, 7.91], [10.129, 6.853, 10.243], [9.439, 7.338, 5.235], [4.804, 5.258, 3.647], [5.173, 6.553, 0.181], [2.341, 6.062, 8.805], [1.248, 7.803, 1.578], [2.647, 3.655, 0.487], [12.618, 5.027, 1.354], [5.97, 7.551, 10.883], [8.451, 5.168, 2.093], [8.581, 8.238, 13.529], [8.025, 3.542, 5.506], [13.047, 0.603, 2.756], [11.041, 2.002, 7.748], [10.666, 8.577, 1.767], [5.531, 13.247, 0.217], [2.636, 8.009, 5.109], [0.999, 4.648, 4.191], [7.729, 4.349, 9.124], [4.5, 3.138, 7.518], [0.163, 2.122, 9.923], [11.536, 9.264, 7.645], [9.656, 0.398, 4.543], [2.506, 1.507, 3.373], [13.811, 8.291, 9.828], [11.395, 3.931, 4.604], [10.936, 3.453, 11.738], [8.646, 11.77, 1.509], [4.499, 10.327, 8.3], [13.099, 5.282, 7.794], [3.875, 9.992, 0.161], [13.238, 8.446, 13.291], [6.088, 0.797, 4.178], [2.84, 7.209, 12.389], [7.962, 9.13, 7.952], [0.441, 2.164, 6.281], [13.645, 13.002, 5.876], [4.689, 3.784, 11.391], [7.593, 1.137, 11.659]]}}, "structure_relaxed_by_dft": {"cubic_cell_side_angstrom": 14.3, "positions_angstrom": {"Ge": [[10.062, 4.482, 6.841], [0.987, 7.088, 3.778], [0.455, 12.659, 2.258], [0.868, 10.622, 9.938], [13.238, 5.336, 5.425], [4.199, 11.629, 9.882], [6.942, 11.767, 13.659], [0.9, 0.006, 7.508], [6.443, 9.532, 9.376], [13.306, 2.974, 8.105], [0.757, 8.037, 7.28], [3.759, 14.005, 4.095], [11.99, 6.165, 13.413], [7.116, 3.482, 11.263], [9.882, 1.566, 12.571], [3.903, 11.941, 0.755], [3.678, 5.769, 5.971], [7.343, 7.119, 1.077], [9.89, 10.394, 8.781], [9.453, 12.501, 5.701], [8.288, 7.061, 11.733], [1.124, 6.983, 11.024], [12.793, 1.849, 11.754], [6.846, 2.787, 7.428], [4.988, 4.203, 14.022]], "In": [[7.169, 6.226, 4.529], [8.971, 9.686, 3.744], [12.069, 1.2, 5.436], [4.929, 5.541, 9.058], [4.473, 2.818, 2.787], [12.195, 2.558, 1.005], [11.547, 9.022, 11.67], [4.727, 0.384, 7.828], [6.66, 12.861, 2.909], [12.902, 9.879, 1.561], [1.559, 5.825, 14.225], [10.918, 13.254, 2.58], [10.742, 6.422, 2.986], [12.838, 11.679, 7.832]], "Se": [[7.367, 11.459, 5.292], [0.152, 10.45, 3.492], [13.678, 12.393, 10.224], [4.144, 11.739, 3.215], [6.327, 2.765, 0.96], [13.054, 7.59, 4.606], [2.713, 10.518, 11.396], [14.11, 1.823, 13.681], [3.067, 13.322, 6.257], [1.689, 12.111, 0.113], [5.767, 6.974, 6.675], [3.475, 13.85, 9.94], [1.262, 10.553, 7.612], [6.487, 11.584, 10.612], [7.317, 0.555, 7.945], [14.132, 5.233, 12.189], [9.818, 1.548, 0.637], [12.618, 12.378, 0.733], [9.908, 10.932, 11.096], [11.112, 11.251, 4.567], [6.654, 8.515, 2.888], [8.227, 4.897, 12.789], [11.344, 14.252, 11.615], [9.996, 12.712, 8.038], [10.27, 7.043, 10.455], [9.547, 7.35, 5.236], [4.674, 5.272, 3.694], [5.231, 6.551, 0.127], [2.206, 6.686, 8.929], [1.42, 7.796, 1.612], [2.787, 3.597, 0.394], [12.645, 5.152, 1.388], [6.099, 7.632, 10.829], [8.465, 5.28, 2.103], [8.553, 8.395, 13.685], [8.054, 3.567, 5.526], [12.893, 0.933, 2.972], [11.093, 2.092, 7.783], [10.569, 8.761, 1.811], [5.475, 13.672, 0.3], [2.536, 8.065, 5.312], [0.925, 4.733, 4.275], [7.761, 4.297, 9.101], [4.497, 2.936, 7.208], [0.11, 2.112, 10.005], [11.7, 9.361, 7.722], [9.565, 0.315, 4.627], [2.413, 1.185, 2.949], [13.803, 8.564, 10.13], [11.366, 4.06, 4.66], [11.069, 3.512, 11.801], [8.677, 11.851, 1.666], [4.544, 10.072, 8.073], [13.158, 5.347, 7.833], [5.123, 10.148, 14.166], [13.233, 8.516, 13.61], [5.903, 0.736, 4.238], [2.838, 7.371, 12.536], [8.195, 9.018, 7.917], [0.426, 2.253, 6.346], [13.538, 13.258, 5.917], [4.795, 3.738, 11.633], [7.674, 1.244, 11.767]]}}, "run_times": ["melt and quench on a learned NEP in LAMMPS, and an anneal on PET-MAD-S 1.6, 6 runs (96 to 102 atoms): 1,368 to 1,522 s each on 4 vCPUs (AMD EPYC).", "r²SCAN+rVV10 relaxation in VASP, 6 runs (96 to 102 atoms): 329 to 2,188 s each on 16 vCPUs (AMD EPYC, Intel Xeon).", "r²SCAN response to a field in VASP, 4 runs (96 to 102 atoms): 944 to 1,991 s each on 16 vCPUs (AMD EPYC, Intel Xeon).", "r²SCAN+rVV10 force constants in VASP, 4 runs (96 to 102 atoms): 372 to 718 s each on 16 vCPUs (AMD EPYC, Intel Xeon).", "r²SCAN+rVV10 elastic constants in VASP, 6 runs (96 to 102 atoms): 702 to 1,412 s each on 16 vCPUs (AMD EPYC, Intel Xeon).", "HSE06 levels in VASP, 4 runs (96 to 102 atoms): 135 to 265 s each on 16 vCPUs (AMD EPYC, Intel Xeon).", "r²SCAN optical spectrum in VASP, 4 runs (96 to 102 atoms): 388 to 986 s each on 16 vCPUs (AMD EPYC, Intel Xeon)."]}